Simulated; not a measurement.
{"formula": "MgTiNi2Sb2", "space_group": "I-42d", "property": "Bader charges", "method": {"name": "r²SCAN, with Bader's analysis of the density", "program": "our DFT code", "known_error": "In our tests on over 100 crystals, our DFT code's and VASP's mean charges of an element differed by 0.01 e in the median, and by about 0.3 e at most, in perchlorates, where our DFT code's match a calculation with all the electrons."}, "notes": ["A Bader charge is not an oxidation state: in a salt it's usually smaller, and in an alloy it also counts how the atoms share the space.", "Our own script averages the atoms' charges, and gives any maximum of the density on a bond between two like atoms of a non-metal or metalloid to those atoms.", "The values leave out spin–orbit coupling."], "caution": "The crystal's structure or ground state is in some doubt; see the notes after the results.", "values": {"mean_charges_e": {"Mg": 1.62, "Ti": 1.41, "Ni": -0.9, "Sb": -0.61}, "mean_basin_volumes_Å3": {"Mg": 5.8, "Ti": 11.1, "Ni": 16.8, "Sb": 27.6}}, "structure": {"cell": {"a": 5.952, "c": 11.931}, "sites": [["Mg", "4a", 0, 0, 0], ["Ti", "4b", 0, 0, 0.5], ["Ni", "8d", 0.2689, 0.25, 0.125], ["Sb", "8c", 0, 0, 0.2468]], "relaxed_in": "r²SCAN", "starting_structure": "a calculated one from the Open Quantum Materials Database"}, "ground_state": {"method": "r²SCAN", "program": "our DFT code", "energy_above_hull_meV_per_atom": 0, "magnetic_order": "none"}, "notes_on_the_results": {"notes": ["The remaining notes are on the crystal's structure and ground state.", "Without spin–orbit coupling, a narrow gap in r²SCAN of a compound of Sb, Te, Hg or Tl can be too wide as well as too narrow."]}, "run_times": {"this_property": ["Our DFT code, r²SCAN single point with Bader charges (12 atoms, 200 k-points): 32 s on 4 vCPUs (AMD EPYC)."]}}